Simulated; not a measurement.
{"formula": "Rb3Pr2PmO6", "space_group": "C2/m", "property": "Bader charges", "method": {"name": "r²SCAN, with Bader's analysis of the density", "program": "our DFT code", "known_error": "In our tests on ten compounds of lanthanides with 4f in the core, our DFT code's charge on the lanthanide was 0.03 to 0.08 e higher than VASP's, and no other element's differed by more."}, "notes": ["A Bader charge is not an oxidation state: in a salt it's usually smaller, and in an alloy it also counts how the atoms share the space.", "Our own script averages the atoms' charges, and gives any maximum of the density on a bond between two like atoms of a non-metal or metalloid to those atoms.", "The remaining notes are on the crystal's structure and ground state.", "Pr and Pm are calculated as trivalent, with their 4f electrons held in the core, so those moments and levels are left out. Their PAW files are pslibrary's, regenerated with an added f projector that was set by agreement with VASP.", "Pr's filled 4f level can really lie above the anions' bands, and narrow the gap greatly.", "The gap in r²SCAN is usually too narrow, unless a real 4f level lies inside it."], "values": {"mean_charges_e": {"Rb": 0.8, "Pr": 2.12, "Pm": 2.11, "O": -1.46}, "mean_basin_volumes_Å3": {"Rb": 24.6, "Pr": 18.1, "Pm": 16.8, "O": 17.0}}, "structure": {"cell": {"a": 6.341, "b": 10.982, "c": 6.896, "beta": 107.84}, "sites": [["Rb", "2a", 0, 0, 0], ["Rb", "4g", 0, 0.334, 0], ["Pr", "4h", 0, 0.1667, 0.5], ["Pm", "2d", 0, 0.5, 0.5], ["O", "4i", 0.2324, 0, 0.683], ["O", "8j", 0.2253, 0.3357, 0.683]], "relaxed_in": "r²SCAN", "starting_structure": "a calculated one from the Alexandria database"}, "ground_state": {"method": "r²SCAN", "program": "our DFT code", "energy_above_hull_meV_per_atom": 1, "magnetic_order_without_4f_moments": "none"}, "run_times": {"this_property": ["Our DFT code, r²SCAN single point with Bader charges (12 atoms, 180 k-points): 33 s on 4 vCPUs (Intel Xeon)."]}}